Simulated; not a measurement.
{"formula": "Rb3HSe2O8", "space_group": "C2/c", "property": "elastic stiffness", "method": {"name": "r²SCAN, from the stresses under strains of about 1% with the atoms relaxed, at 0 K", "program": "dft", "known_error": "In our tests of r²SCAN on semiconductors and insulators without moments, the bulk modulus was typically 6% from the measured one (167 crystals), and the shear modulus 4%, mostly too high (57)."}, "notes": ["The constants are the independent ones, in Voigt's notation, with x along a and y in the plane of a and b.", "The first three moduli are a polycrystal's, as Hill's means of Reuss's and Voigt's bounds, and they give the sound speeds and the Debye temperature. The hydrostatic bulk modulus is a single crystal's, in the limit of zero pressure. The minimum conductivity is Cahill's estimate of what vibrations alone would carry in the same solid fully disordered, at high temperature, and isn't the crystal's.", "An elastically stable crystal can still have unstable vibrations.", "The remaining notes are on the crystal's structure and ground state.", "The gap in r²SCAN is typically 20 to 30% too narrow, by our tests."], "structure": {"cell": {"a": 15.453, "b": 6.104, "c": 10.458, "beta": 102.92}, "sites": [["Rb", "4e", 0, 0.2437, 0.25], ["Rb", "8f", 0.1931, 0.269, 0.6521], ["H", "4a", 0, 0, 0], ["Se", "8f", 0.1168, 0.2232, 0.9637], ["O", "8f", 0.0059, 0.1706, 0.9429], ["O", "8f", 0.1275, 0.4519, 0.8883], ["O", "8f", 0.1555, 0.2396, 0.1225], ["O", "8f", 0.1578, 0.0129, 0.9004]], "relaxed_in": "r²SCAN", "starting_structure": "a calculated one from the Materials Project"}, "values": {"bulk_modulus_GPa": 23.9, "shear_modulus_GPa": 11.7, "young_modulus_GPa": 30.2, "poisson_ratio": 0.29, "elastically_stable": true, "elastic_constants_GPa": {"C11": 40.3, "C12": 12.6, "C13": 16.7, "C22": 37.4, "C23": 19.3, "C33": 42.7, "C44": 14.5, "C55": 13.6, "C66": 10.4, "C15": 0.6, "C25": 5.4, "C35": -1.2, "C46": 4.7}, "density_g_per_cm3": 3.75, "hydrostatic_bulk_modulus_GPa": 23.6, "bulk_modulus_bounds_GPa": [23.6, 24.2], "shear_modulus_bounds_GPa": [11.0, 12.5], "universal_anisotropy_index": 0.73, "bulk_over_shear_modulus": 2.04, "young_moduli_along_x_y_z_GPa": [32.9, 25.5, 28.8], "linear_compressibilities_along_x_y_z_per_TPa": [15.6, 17.8, 9.08], "longitudinal_sound_speed_km_per_s": 3.24, "transverse_sound_speed_km_per_s": 1.77, "mean_sound_speed_km_per_s": 1.97, "debye_temperature_K": 227, "minimum_lattice_thermal_conductivity_W_per_m_K": 0.57}, "ground_state": {"method": "r²SCAN", "program": "dft", "energy_above_hull_meV_per_atom": 0, "magnetic_order": "none"}, "run_times": {"this_property": ["r²SCAN relaxation in a fixed cell for the elastic constants, 9 runs (28 atoms, 50 k-points): from 17 s (3 steps) to 41 s (6 steps) on 16 vCPUs (AMD EPYC), summing to 4.8 min."]}}